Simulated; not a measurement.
{"formula": "Ti6WGa5", "space_group": "C2/m", "property": "electric field gradients and quadrupole couplings", "method": {"name": "r²SCAN", "program": "dft", "known_error": "In our tests on 74 crystals, 83 quadrupole couplings of various elements lay typically 10% from the measured ones, and within 25% four times in five, though small ones can be far off."}, "notes": ["The gradients are for atoms at rest. Vzz is the tensor's principal value of largest size. A coupling is the size of eQVzz/h, for the isotope's tabulated quadrupole moment Q (Stone, IAEA, INDC(NDS)-0833, 2021). A site's number counts its element's sites in the structure's order.", "Spin–orbit coupling is left out, which can move the gradients at and beside W. In our tests it moved some heavy elements' by next to nothing, and Bi's in Bi₂Se₃ by over half.", "We haven't compared a gradient at W with measurement, so the known error doesn't cover it."], "caution": "Some of these results are doubtful; see the notes after them.", "values": {"sites": {"Ti1": {"Vzz_1e21_V_per_m2": 3.21, "asymmetry": 0.75, "isotope": "49Ti", "quadrupole_coupling_size_MHz": 19.2, "highest_NQR_line_MHz": 3.86}, "Ti2": {"Vzz_1e21_V_per_m2": 2.99, "asymmetry": 0.77, "isotope": "49Ti", "quadrupole_coupling_size_MHz": 17.8, "highest_NQR_line_MHz": 3.58}, "W": {"Vzz_1e21_V_per_m2": 8.53, "asymmetry": 0.44}, "Ga1": {"Vzz_1e21_V_per_m2": 6.72, "asymmetry": 0.14, "Vzz_axis": "towards a neighbouring Ga", "isotope": "69Ga", "quadrupole_coupling_size_MHz": 27.8, "highest_NQR_line_MHz": 13.9}, "Ga2": {"Vzz_1e21_V_per_m2": 4.76, "asymmetry": 0.48, "Vzz_axis": "along b (towards a neighbouring Ga)", "isotope": "69Ga", "quadrupole_coupling_size_MHz": 19.7, "highest_NQR_line_MHz": 10.2}, "Ga3": {"Vzz_1e21_V_per_m2": -7.56, "asymmetry": 0.02, "Vzz_axis": "at 48° to its shortest bond (to Ti)", "isotope": "69Ga", "quadrupole_coupling_size_MHz": 31.2, "highest_NQR_line_MHz": 15.6}}}, "structure": {"cell": {"a": 13.742, "b": 5.794, "c": 4.708, "beta": 95.32}, "sites": [["Ti", "4g", 0, 0.2525, 0], ["Ti", "8j", 0.165, 0.2502, 0.6521], ["W", "2c", 0, 0, 0.5], ["Ga", "2d", 0, 0.5, 0.5], ["Ga", "4i", 0.1641, 0, 0.1622], ["Ga", "4i", 0.3301, 0, 0.8443]], "relaxed_in": "r²SCAN", "starting_structure": "a calculated one from the Alexandria database"}, "ground_state": {"method": "r²SCAN", "program": "dft", "energy_above_hull_meV_per_atom": 42, "magnetic_order": "none"}, "notes_on_the_results": {"notes": ["By Löwdin's projections, Ga1's p orbital along the axis of Vzz holds 0.77 electrons, and the two across it 0.95 each on average; Ga2's p orbital along the axis of Vzz holds 0.77 electrons, and the two across it 0.92 each on average; Ga3's p orbital along the axis of Vzz holds 0.99 electrons, and the two across it 0.78 each on average. These counts move charge from anions to cations, so they compare only between sites with like neighbours, and to about 0.03 electron. In our tests such counts followed large changes of a gradient, but not always those of about 10%.", "At Ti1, Ti2 and W, a coarser mesh of k-points may change the gradient by up to a quarter, or by 0.04 × 10²¹ V/m² where it is small."]}, "run_times": {"this_property": ["r²SCAN single point with electric field gradients, 2 runs (12 atoms): 15 s (480 k-points) and 27 s (1,050 k-points) on 16 vCPUs (AMD EPYC).", "r²SCAN single point (12 atoms, 480 k-points): 22 s on 16 vCPUs (AMD EPYC).", "Together these used 17 vCPU-minutes."]}}